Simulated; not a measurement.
{"material": "amorphous SiO₂/largely crystalline HfO₂ with an oxide layer of 75% In and 25% Ta", "family": "dipole layers between amorphous silica and largely crystalline hafnia", "design": {"dopant": "Ta", "codopant": "In", "share": 75}, "added_cations_1e14_per_cm2": {"In": 5.44, "Ta": 1.81}, "method": "Learned potentials made this structure. NEP89 quenched the two films, and PET-MAD relaxed them, and then, with every mass set to 25 u, melted the middle of the stack at 5000 K, held it at 3200 K for 4.5 ps, cooled it to 1400 K in 9 ps and then to 100 K, and relaxed it. r²SCAN at 500 eV (PAW, Γ point, dipole correction) then relaxed it for up to 12 steps, towards 0.12 eV/Å. Atoms tagged 0 stayed where the potentials put them, and those tagged 2 moved as one body. The undoped stacks' and crystalline oxides' values were calculated beforehand in the DFT code, with the same PAW files. A threshold shift is the vacuum step of a blank, which is the same stack with a layer of HfO₂, less this stack's.", "check_against_measurements": "This method missed its check: for six elements, differences between mean shifts were 0.32 V off, where 0.25 was allowed and predicting no change gives 0.44. That supports a large change's direction, and not its size. The other quantities are unchecked. No measured shift was compared for In.", "limits": "There is no silicon channel, gate metal or fixed charge, and the layer was put at the interface by hand. The potentials have no explicit long-range electrostatics. PET-MAD's energies favour large dipoles more than r²SCAN's do, so it probably exaggerates differences between layers. The slab's free faces can set its gap. The melt's height is fixed by an assumed volume for each oxide, which the added thickness mostly repeats.", "note": "This is one small glass. Its step scatters from glass to glass by 0.6 to 1.2 V, depending on the layer, so only the mean of many is a prediction. A state's shares are as the DFT code divides it among the atoms, and another division would give other shares.", "zero_of_the_shifts": "The blank only adds HfO₂ to HfO₂, which should shift nothing, yet its vacuum step lies 0.26 ± 0.05 V from that of the stack with no layer, for an unknown cause. So the zero of these shifts is unsure by about that much, and those from the blank were mostly more negative than the measured ones. This layer's mean shift is negative from the blank and positive from the stack with no layer, so the calculation doesn't show which way it moves a threshold.", "threshold_shift_of_all_cells_V": {"mean": -0.159, "standard_error": 0.066, "cells": 127, "mean_from_the_stack_with_no_layer": 0.106}, "r2SCAN": {"vacuum_step_hafnia_less_silica_eV": -1.28, "slab_gap_eV": 3.402, "highest_filled_state_shares": {"O": 0.95, "Si": 0.04, "Hf": 0.0, "In": 0.01, "Ta": 0.0}, "lowest_empty_state_shares": {"O": 0.55, "Si": 0.05, "Hf": 0.02, "In": 0.37, "Ta": 0.01}, "threshold_shift_V": 0.05, "largest_force_left_eV_per_angstrom": 0.091, "dopants": {"In": {"effective_coordination_number": 4.29, "oxygen_bond_angstrom": 2.107, "share_of_its_oxygens_on_Si": 0.48, "share_of_its_oxygens_on_Hf": 0.43}, "Ta": {"effective_coordination_number": 4.7, "oxygen_bond_angstrom": 1.914, "share_of_its_oxygens_on_Si": 0.25, "share_of_its_oxygens_on_Hf": 0.38}}, "Si_O_Si_bridges": 39, "oxygens_on_one_Si": 18, "O_O_bonds": 0}, "structure_from_the_learned_potentials": {"cell_angstrom": [10.5, 10.5, 29.0], "elements": "O Si O O Si Si O O O O O Si O Si O Si O O Si O O O O Si Si O Si O Si O Si O O O Si Si O O Si O O O Si O Si O Si Si Si O O O Si Si O O O Si O O O O O O O Si O O O O O O O O O Hf Hf O O O O O O O O Hf O O O O O O O Hf O O O O O O Hf Hf O O O O Hf O Hf Hf O O O Hf Hf O O O O Hf O O O Hf O Hf O O O Hf Hf Hf O Hf O Hf O Hf Hf Hf Hf O O Hf O O O O In O In Ta In Ta O O O O In O In O In O O O", "tags": "1000001100100110001011011011110010101011100100010011000011100010000010102122111222221221122212122111122111111221111212211121222222222211112211111111111111111111111111", "positions_angstrom": [[8.483, 9.021, 9.474], [5.124, 1.172, 6.116], [5.323, 3.706, 8.454], [8.865, 1.651, 5.819], [7.66, 2.62, 6.338], [10.136, 1.412, 6.79], [0.936, 7.455, 13.761], [3.865, 0.488, 10.277], [8.237, 4.099, 6.086], [4.528, 6.225, 8.46], [0.803, 10.268, 18.292], [8.641, 9.618, 7.946], [7.549, 8.554, 5.095], [6.19, 2.697, 11.731], [1.886, 5.477, 11.746], [0.167, 6.698, 8.48], [8.772, 8.165, 7.244], [3.753, 8.69, 8.922], [2.96, 10.063, 9.333], [9.89, 0.076, 7.668], [0.864, 3.674, 9.987], [6.74, 1.651, 12.858], [0.75, 8.021, 7.684], [3.617, 0.144, 15.671], [0.5, 0.066, 11.083], [2.434, 0.303, 7.98], [7.572, 7.839, 10.186], [5.331, 9.731, 12.817], [1.623, 5.066, 10.222], [3.169, 4.592, 9.794], [5.025, 7.752, 8.505], [9.002, 6.321, 5.276], [6.229, 1.985, 10.23], [10.246, 2.674, 7.818], [8.29, 4.914, 10.976], [6.013, 2.256, 8.651], [0.384, 6.554, 10.085], [3.163, 4.462, 7.057], [10.117, 2.771, 9.514], [9.272, 5.528, 12.076], [9.31, 6.623, 15.09], [3.552, 1.296, 5.736], [1.809, 5.321, 6.755], [4.587, 2.942, 12.152], [9.44, 5.14, 6.304], [1.423, 5.681, 8.308], [2.34, 0.419, 6.37], [2.117, 4.462, 15.361], [8.935, 7.883, 5.636], [7.305, 10.165, 7.222], [1.58, 9.769, 10.137], [6.943, 4.157, 11.601], [4.047, 4.688, 8.449], [1.264, 8.144, 6.135], [5.156, 1.198, 7.754], [0.493, 4.634, 6.034], [6.091, 8.06, 9.631], [0.366, 7.107, 15.196], [8.866, 3.699, 10.003], [9.471, 5.82, 7.782], [0.996, 1.225, 5.965], [10.416, 8.448, 5.232], [6.843, 6.317, 13.733], [2.024, 6.709, 5.888], [6.22, 2.295, 5.626], [6.49, 9.203, 6.174], [7.465, 2.416, 7.942], [5.609, 8.139, 7.029], [7.913, 6.251, 10.016], [2.268, 9.375, 5.848], [10.207, 1.282, 10.209], [5.518, 10.246, 5.439], [4.362, 5.055, 23.855], [0.355, 8.55, 20.306], [6.846, 10.304, 22.088], [8.321, 3.305, 23.474], [9.666, 6.834, 19.817], [3.07, 8.808, 19.408], [7.934, 2.876, 18.705], [1.596, 3.301, 22.089], [4.364, 8.553, 23.852], [6.843, 3.306, 22.092], [9.568, 3.313, 21.887], [4.364, 1.554, 23.852], [7.469, 8.136, 11.775], [5.731, 5.055, 22.382], [4.321, 10.306, 21.895], [2.396, 3.905, 16.893], [2.981, 1.57, 19.226], [1.596, 6.801, 22.091], [1.922, 1.549, 23.902], [9.616, 1.556, 23.841], [5.406, 1.576, 20.334], [0.483, 5.052, 22.374], [10.392, 1.561, 20.192], [7.176, 8.556, 23.903], [1.921, 5.049, 23.904], [0.384, 3.355, 18.254], [8.603, 9.801, 14.4], [2.984, 6.723, 18.011], [6.753, 0.149, 14.255], [0.486, 8.55, 22.372], [4.318, 6.807, 21.896], [0.423, 6.871, 18.266], [8.434, 5.318, 19.413], [5.461, 5.033, 20.205], [4.256, 3.22, 19.739], [2.997, 4.835, 19.652], [6.862, 8.716, 18.531], [0.486, 1.551, 22.371], [7.177, 1.554, 23.902], [5.481, 8.616, 20.265], [0.363, 8.453, 16.171], [9.211, 10.078, 16.218], [1.456, 1.667, 17.712], [1.922, 8.552, 23.902], [5.634, 10.336, 18.291], [6.845, 6.804, 22.092], [1.599, 10.302, 22.086], [1.589, 5.168, 18.275], [0.194, 0.999, 16.034], [8.45, 10.438, 18.247], [9.615, 5.057, 23.848], [9.508, 3.436, 19.723], [9.616, 8.553, 23.843], [8.322, 6.803, 23.476], [4.316, 3.31, 21.897], [9.569, 6.805, 21.887], [7.174, 5.054, 23.905], [3.067, 3.3, 23.481], [8.322, 10.303, 23.472], [5.733, 1.554, 22.381], [9.572, 10.305, 21.887], [3.068, 10.3, 23.478], [8.355, 8.413, 19.797], [4.268, 6.823, 19.63], [6.303, 8.458, 14.745], [1.879, 8.451, 17.753], [3.068, 6.8, 23.481], [5.734, 8.555, 22.38], [4.262, 10.396, 19.787], [5.344, 3.21, 18.068], [0.336, 5.078, 20.228], [9.786, 10.166, 19.735], [5.829, 6.957, 18.383], [3.433, 4.91, 14.575], [4.6, 6.771, 12.268], [10.134, 9.38, 11.72], [6.685, 1.578, 17.663], [1.24, 3.423, 14.498], [3.694, 4.905, 12.569], [5.942, 7.837, 12.906], [1.137, 1.431, 14.226], [7.495, 6.887, 15.415], [3.134, 9.3, 16.459], [2.891, 1.369, 16.448], [1.211, 5.83, 15.873], [7.887, 8.315, 16.806], [3.774, 0.669, 12.265], [7.038, 5.469, 16.447], [10.356, 7.308, 12.075], [7.659, 0.973, 15.963], [6.709, 4.83, 18.38], [2.951, 0.307, 14.158], [1.378, 0.928, 12.21], [5.181, 0.446, 15.504]]}, "structure_after_r2SCAN": {"cell_angstrom": [10.5, 10.5, 29.0], "elements": "O Si O O Si Si O O O O O Si O Si O Si O O Si O O O O Si Si O Si O Si O Si O O O Si Si O O Si O O O Si O Si O Si Si Si O O O Si Si O O O Si O O O O O O O Si O O O O O O O O O Hf Hf O O O O O O O O Hf O O O O O O O Hf O O O O O O Hf Hf O O O O Hf O Hf Hf O O O Hf Hf O O O O Hf O O O Hf O Hf O O O Hf Hf Hf O Hf O Hf O Hf Hf Hf Hf O O Hf O O O O In O In Ta In Ta O O O O In O In O In O O O", "tags": "1000001100100110001011011011110010101011100100010011000011100010000010102122111222221221122212122111122111111221111212211121222222222211112211111111111111111111111111", "positions_angstrom": [[8.497, 9.074, 9.474], [5.124, 1.172, 6.116], [5.323, 3.706, 8.454], [8.865, 1.651, 5.819], [7.66, 2.62, 6.338], [10.136, 1.412, 6.79], [1.24, 7.673, 13.599], [3.892, 0.533, 10.216], [8.237, 4.099, 6.086], [4.528, 6.225, 8.46], [0.907, 10.676, 18.122], [8.641, 9.618, 7.946], [7.549, 8.554, 5.095], [6.226, 2.839, 11.675], [1.911, 5.531, 11.723], [0.167, 6.698, 8.48], [8.772, 8.165, 7.244], [3.753, 8.69, 8.922], [2.97, 10.072, 9.328], [9.89, 0.076, 7.668], [0.878, 3.681, 9.996], [6.86, 1.864, 12.796], [0.75, 8.021, 7.684], [3.731, 0.515, 15.574], [0.5, 0.106, 11.067], [2.434, 0.303, 7.98], [7.589, 7.905, 10.18], [5.37, 9.942, 12.762], [1.632, 5.079, 10.212], [3.177, 4.593, 9.796], [5.025, 7.752, 8.505], [9.002, 6.321, 5.276], [6.246, 2.032, 10.23], [10.246, 2.674, 7.818], [8.337, 4.997, 10.951], [6.013, 2.256, 8.651], [0.393, 6.568, 10.076], [3.163, 4.462, 7.057], [10.12, 2.794, 9.508], [9.312, 5.588, 12.072], [9.507, 7.07, 14.777], [3.552, 1.296, 5.736], [1.809, 5.321, 6.755], [4.626, 3.067, 12.098], [9.44, 5.14, 6.304], [1.423, 5.681, 8.308], [2.34, 0.419, 6.37], [2.253, 4.784, 15.263], [8.935, 7.883, 5.636], [7.305, 10.165, 7.222], [1.599, 9.8, 10.148], [6.94, 4.306, 11.52], [4.047, 4.688, 8.449], [1.264, 8.144, 6.135], [5.156, 1.198, 7.754], [0.493, 4.634, 6.034], [6.11, 8.069, 9.61], [0.584, 7.465, 15.029], [8.891, 3.759, 9.992], [9.471, 5.82, 7.782], [0.996, 1.225, 5.965], [10.416, 8.448, 5.232], [6.834, 6.562, 13.753], [2.024, 6.709, 5.888], [6.22, 2.295, 5.626], [6.49, 9.203, 6.174], [7.465, 2.416, 7.942], [5.609, 8.139, 7.029], [7.989, 6.34, 10.004], [2.268, 9.375, 5.848], [10.183, 1.304, 10.187], [5.518, 10.246, 5.439], [4.484, 5.491, 23.678], [0.484, 8.969, 20.121], [6.968, 10.74, 21.91], [8.443, 3.74, 23.297], [9.771, 7.256, 19.645], [3.205, 9.222, 19.27], [8.047, 3.269, 18.574], [1.718, 3.737, 21.912], [4.486, 8.989, 23.675], [6.966, 3.741, 21.915], [9.691, 3.748, 21.71], [4.486, 1.99, 23.675], [7.471, 8.256, 11.752], [5.854, 5.491, 22.205], [4.444, 10.742, 21.718], [2.498, 4.23, 16.8], [3.09, 1.998, 19.099], [1.719, 7.237, 21.914], [2.044, 1.985, 23.725], [9.738, 1.992, 23.664], [5.537, 2.004, 20.152], [0.605, 5.487, 22.197], [10.537, 1.987, 20.014], [7.298, 8.991, 23.726], [2.043, 5.484, 23.727], [0.464, 3.791, 18.086], [8.757, 10.131, 14.3], [3.083, 7.142, 17.866], [6.864, 0.393, 14.175], [0.608, 8.986, 22.194], [4.44, 7.242, 21.719], [0.513, 7.288, 18.083], [8.552, 5.723, 19.3], [5.591, 5.46, 20.037], [4.369, 3.636, 19.565], [3.127, 5.256, 19.486], [6.983, 9.13, 18.375], [0.609, 1.986, 22.194], [7.299, 1.989, 23.725], [5.621, 9.046, 20.086], [0.561, 8.819, 15.972], [9.356, 10.456, 16.101], [1.571, 2.109, 17.569], [2.044, 8.988, 23.725], [5.751, 10.748, 18.125], [6.968, 7.24, 21.915], [1.721, 10.737, 21.908], [1.688, 5.581, 18.131], [0.312, 1.411, 15.908], [8.556, 10.847, 18.109], [9.737, 5.492, 23.671], [9.623, 3.855, 19.561], [9.739, 8.988, 23.666], [8.444, 7.238, 23.298], [4.439, 3.745, 21.72], [9.691, 7.241, 21.709], [7.297, 5.49, 23.728], [3.189, 3.736, 23.304], [8.445, 10.738, 23.295], [5.856, 1.989, 22.203], [9.694, 10.74, 21.709], [3.191, 10.736, 23.301], [8.469, 8.828, 19.645], [4.387, 7.25, 19.453], [6.446, 8.762, 14.667], [1.98, 8.862, 17.632], [3.19, 7.236, 23.304], [5.857, 8.99, 22.203], [4.384, 10.827, 19.616], [5.463, 3.629, 17.893], [0.47, 5.513, 20.048], [9.912, 10.592, 19.572], [5.942, 7.372, 18.198], [3.593, 5.229, 14.519], [4.64, 6.947, 12.172], [10.146, 9.408, 11.696], [6.803, 1.99, 17.502], [1.408, 3.755, 14.358], [3.77, 5.075, 12.511], [5.937, 8.046, 12.862], [1.195, 1.767, 14.066], [7.713, 7.248, 15.295], [3.272, 9.662, 16.347], [3.042, 1.734, 16.378], [1.331, 6.152, 15.77], [8.078, 8.679, 16.687], [3.826, 0.856, 12.179], [7.416, 5.844, 16.39], [10.459, 7.343, 12.068], [7.776, 1.3, 15.829], [6.834, 5.231, 18.255], [3.027, 0.68, 14.085], [1.375, 1.034, 12.138], [5.294, 0.787, 15.384]]}, "run_times": ["melt and quench of 2 cells with the learned potential PET-MAD, 64 runs (166 atoms): 2,047 to 6,101 s each on 4 vCPUs (AMD EPYC, Intel Xeon).", "r²SCAN relaxation, 128 runs (166 atoms): 127 to 1,337 s each on 16 vCPUs (AMD EPYC, Intel Xeon).", "HSE06 single point, 4 runs (166 atoms): 655 to 1,292 s each on 16 vCPUs (AMD EPYC, Intel Xeon)."]}